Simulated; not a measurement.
{"formula": "GdCl3", "space_group": "P6_3/m", "property": "effective masses", "method": {"name": "r²SCAN without spin–orbit coupling or phonons, as the bare bands' conductivity masses, averaged over each edge's carriers at 300 K", "program": "The DFT code and BoltzTraP2 26.3.1", "known_error": "We have no test on magnets or on bands as narrow as its electrons', whose masses depend strongly on the functional, and whose real carriers often hop as small polarons."}, "notes": ["A carrier's mass is the harmonic mean over directions.", "The distance to the next band is the least at one k-point, among the states within 0.1 eV of the edge.", "A density-of-states mass is that of one band with both spins which would hold as many carriers.", "Spin–orbit coupling on its heavy atoms can change the masses markedly.", "The moments are held in their order, which a real crystal may have lost at 300 K. Another order, even of nearly the same energy, can halve or double a heavy mass.", "Values are capped at 50 mₑ. A heavier mass is only rough, and the interpolation's noise can make it far too light.", "The remaining notes are on the crystal's structure and ground state.", "The gap of a halide in r²SCAN is typically 25 to 35% too narrow, by our tests.", "r²SCAN can choose the wrong magnetic order, or give one to a crystal that really has none."], "caution": "Some of these results are doubtful; see the notes after them.", "values": {"electron_mass_mₑ": "over 50", "electron_masses_by_direction_mₑ": {"in the ab plane": "over 50", "along c": "over 50"}, "electron_density_of_states_mass_mₑ": 29, "effective_density_of_conduction_states_at_300_K_per_cm3": 3.8e+21, "conduction_bottom_at": "A", "distance_to_the_next_conduction_band_of_its_spin_eV": 0.0, "distance_to_the_conduction_bottom_of_the_other_spin_eV": 1.06, "hole_mass_mₑ": 2.7, "hole_masses_by_direction_mₑ": {"in the ab plane": 3.5, "along c": 1.9}, "hole_density_of_states_mass_mₑ": 5.3, "effective_density_of_valence_states_at_300_K_per_cm3": 3.1e+20, "valence_top_at": "M", "distance_to_the_next_valence_band_of_its_spin_eV": 0.0, "distance_to_the_valence_top_of_the_other_spin_eV": 0.0}, "structure": {"cell": {"a": 7.447, "c": 4.09}, "sites": [["Gd", "2c", "1/3", "2/3", 0.25], ["Cl", "6h", 0.392, 0.0893, 0.25]], "relaxed_in": "r²SCAN", "starting_structure": "a measured one from the Crystallography Open Database"}, "ground_state": {"method": "r²SCAN", "program": "dft", "energy_above_hull_meV_per_atom": 0, "magnetic_order": "ferromagnetic", "kind_of_order_is_decided_in_this_method": false}, "notes_on_the_results": {"notes": ["Electrons, whose edge lies at A: 210 mₑ in the ab plane and 66 along c, with a harmonic mean of 120. Their density-of-states mass, that of one band with both spins which would hold as many carriers as all their valleys do, is 28.5 mₑ. Two bands of one spin meet at the edge. The other spin's edge lies about 1.06 eV higher.", "HSE06 puts the conduction bottom at Γ, so the electrons' masses may differ from these.", "The conduction bottom is probably gadolinium's empty 4f level, as it chiefly was in 161 of the 162 similar crystals with such heavy electrons whose edges we analysed. The electrons' masses then depend strongly on where that level falls, and in one repeat a second code's was nearly three times as heavy.", "The remaining notes are on the crystal's structure and ground state.", "The magnetic order is undecided, since the lowest states are too close to rank with confidence.", "The gap depends on the order: in r²SCAN and on the same k-points, another state, with opposed spins and no net moment, has a gap that is 0.06 eV wider."]}, "run_times": {"this_property": ["r²SCAN single point with band energies, 6 runs (8 atoms, 250 k-points, spin-polarised): from 9 s (bands at 48 k-points) to 21 s (bands at 263 k-points) on 16 vCPUs (AMD EPYC), summing to 92 s.", "BoltzTraP2, band interpolation and Boltzmann transport (8 atoms, 22 bands, 578 irreducible k-points): 49 s on 4 vCPUs (AMD EPYC).", "Together these used 28 vCPU-minutes."]}}